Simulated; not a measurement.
{"formula": "SrPdGaGe2", "space_group": "I-4m2", "property": "relaxed structure and formation energy", "method": {"name": "r²SCAN", "program": "dft", "known_error": "On alloys and other crystals with few anions or none in our tests, it missed measured formation enthalpies by 0.05 eV per atom and volumes by 1.5% on average. Its competing phases and elements may have used any of our builds. Put on one zero, their energies agreed within 0.13 meV per atom in nine of ten, but about one magnetic run in fifty ended in another state."}, "notes": ["A learned potential took the relaxation's first steps, and DFT finished it. No distortion of lower symmetry was looked for, except any that an order of spins or orbitals brings, so the crystal may be unstable against one.", "The hull is built from a list of measured and predicted phases of these elements, in the same method. Most of those were relaxed by a learned potential and then loosely by DFT, which in a few left the potential's cell as it was.", "In our tests the cohesive energies of 22 transition metals missed by 0.4 eV per atom on average, and a compound carries its elements' errors in proportion.", "The states at the Fermi level are averaged over about 0.1 eV.", "Our list of phases has no other structure of this formula, so none was compared."], "values": {"formation_energy_eV_per_atom": -0.573, "energy_above_hull_meV_per_atom": 33, "cohesive_energy_eV_per_atom": 3.87, "band_gap_eV": 0.0, "states_at_fermi_level_per_eV_per_atom": 0.27, "unenhanced_sommerfeld_coefficient_mJ_per_K2_per_mol_of_atoms": 0.63, "density_g_per_cm3": 6.74, "volume_Å3_per_atom": 20.15, "magnetic_order": "none", "dimensions_of_bonding": 3, "is_polar": false, "nearest_neighbours_Å": {"Ge–Ge": 2.57, "Ga–Ge": 2.58, "Pd–Ge": 2.58, "Sr–Ge": 3.32}, "neighbours": {"Sr": "8 Ge at 3.32 Å, 4 Pd at 3.45 Å and 4 Ga at 3.45 Å", "Pd": "4 Ge at 2.58 Å, 4 Ga at 3.06 Å and 4 Sr at 3.45 Å", "Ga": "4 Ge at 2.58 Å, 4 Pd at 3.06 Å and 4 Sr at 3.45 Å", "Ge": "1 Ge at 2.57 Å, 2 Pd at 2.58 Å, 2 Ga at 2.58 Å and 4 Sr at 3.32 Å"}, "lowest_mixture_of_other_formulas": [{"formula": "Sr3Ga4Ge6", "space_group": "C2/m", "share_of_atoms": 0.289, "formation_energy_eV_per_atom": -0.468, "structure_is_by_analogy": true}, {"formula": "Sr2PdGe3", "space_group": "Fmmm", "share_of_atoms": 0.267, "formation_energy_eV_per_atom": -0.753, "structure_is_from": "Alexandria"}, {"formula": "PdGa", "space_group": "P2_13", "share_of_atoms": 0.222, "formation_energy_eV_per_atom": -0.656, "structure_is_from": "the Materials Project"}, {"formula": "SrPdGe3", "space_group": "I4mm", "share_of_atoms": 0.222, "formation_energy_eV_per_atom": -0.561, "structure_is_from": "the Materials Project"}], "energy_above_that_mixture_meV_per_atom": 33}, "structure": {"cell": {"a": 4.326, "c": 10.768}, "sites": [["Sr", "2a", 0, 0, 0], ["Pd", "2c", 0, 0.5, 0.25], ["Ga", "2d", 0, 0.5, 0.75], ["Ge", "4e", 0, 0, 0.3807]], "relaxed_in": "r²SCAN", "before_relaxation": {"source": "a calculated one from the Alexandria database", "space_group": "I-4m2", "cell": {"a": 4.39, "c": 10.773}, "sites": [["Sr", "2a", 0, 0, 0], ["Pd", "2c", 0, 0.5, 0.25], ["Ga", "2d", 0, 0.5, 0.75], ["Ge", "4e", 0, 0, 0.3806]]}}, "notes_on_the_results": {"notes": ["The formation energy is relative to fcc Sr (ferromagnetic in r²SCAN, unlike the real metal; the moments lower that metal by about 8 meV per Sr atom), fcc Pd (ferromagnetic in r²SCAN, unlike the real metal; the moments lower that metal by about 10 meV per Pd atom), α-Ga and diamond Ge.", "No moments survive from a start with parallel spins."]}, "run_times": {"relaxation_and_ground_state": ["The learned potential PET-MAD, first guess at the structure, which DFT may not use (5 atoms): 14 s on 4 vCPUs (AMD EPYC).", "r²SCAN single point, 4 runs (5 atoms): from 8 s (400 k-points, light settings) to 11 s (400 k-points, spin-polarised, light settings) on 4 vCPUs (AMD EPYC), summing to 40 s.", "r²SCAN relaxation, 2 runs (5 atoms, 5 steps): 15 s (400 k-points) and 22 s (864 k-points) on 4 vCPUs (AMD EPYC).", "r²SCAN single point with band energies (5 atoms, 512 k-points, bands at 199 k-points): 20 s on 4 vCPUs (AMD EPYC).", "Together these used 7.4 vCPU-minutes."]}}